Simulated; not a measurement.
{"formula": "LaC2BrO6", "space_group": "C2/c", "property": "refractive index and optical absorption", "method": {"name": "r²SCAN by independent particles, moved to HSE06's gap, without excitons, local fields, phonons or spin–orbit coupling", "program": "dft", "known_error": "In our tests on 54 crystals with direct gaps over 1.2 eV, it missed the refractive index measured below the gap by 3% on average, while Abbe numbers were about a quarter too high, and absorption near the edge was often only half the measured."}, "notes": ["Local fields, which are strong in a molecule or a molecular ion, would lower the index most along its bonds, and can halve the birefringence, though they hardly changed a carbonate's. r²SCAN misplaces the f levels of La, so the transitions from or to them are unreliable.", "Coordinates of k are in the reciprocal axes of the conventional cell.", "The remaining notes are on the crystal's structure and ground state.", "The gap in r²SCAN is typically 20 to 30% too narrow, by our tests."], "values": {"refractive_index_at_long_wavelengths": 1.81, "electronic_permittivity": 3.27, "refractive_index_at_589_nm": 1.85, "refractive_index_at_589_nm_by_polarisation": {"along b": 1.68, "at 17° from a": 1.7, "at 52° from c": 2.12}, "birefringence_at_long_wavelengths": 0.398, "birefringence_at_589_nm": 0.446, "abbe_number": 30, "onset_of_direct_absorption_at_1_per_μm_eV": 5.01, "onset_above_band_gap_eV": 0.05, "onset_of_direct_absorption_at_10_per_μm_eV": 5.09, "direct_absorption_at_589_nm_per_μm": 0, "efficiency_of_an_ideal_solar_cell_0.5_μm_thick_by_direct_absorption_percent": 0.0}, "structure": {"cell": {"a": 9.691, "b": 9.316, "c": 7.907, "beta": 124.8}, "sites": [["La", "4e", 0, 0.0763, 0.25], ["C", "8f", 0.2371, 0.3605, 0.2086], ["Br", "4e", 0, 0.6018, 0.25], ["O", "8f", 0.1335, 0.0875, 0.6248], ["O", "8f", 0.142, 0.2688, 0.2044], ["O", "8f", 0.22, 0.4151, 0.0436]], "relaxed_in": "r²SCAN", "starting_structure": "a calculated one from the Alexandria database"}, "ground_state": {"method": "r²SCAN", "program": "dft", "energy_above_hull_meV_per_atom": 63, "magnetic_order": "none"}, "notes_on_the_results": {"notes": ["Every transition is moved up by 1.19 eV, which makes the least direct gap 5.01 eV, as in HSE06. The band gap in HSE06 is 4.97 eV, and without phonons nothing is absorbed between the two.", "The transition across r²SCAN's least direct gap, at a point near k = (0.44, 0, −0.38), is weak: its Kane energy 2|p|²/m is 0.12 eV, as a mean over polarisations. That is summed over the 2 transitions within about 0.03 eV of the lowest. The first transition at that point whose mean Kane energy is 1 eV or more lies 1.40 eV higher. But absorption is strong just above that gap, so the transition across the least direct gap doesn't describe the edge.", "The polarisations' onsets lie close together: their spread, from where one reaches 1 per μm to where all do, is 0.05 eV.", "Up to 12 eV, the mean ε₂, smoothed by 0.1 eV, has peaks of 2.9 at 5.4 eV, 7.4 at 6.5 eV, 3.1 at 8.3 eV and 2.6 at 9.3 eV.", "The onsets share the error of HSE06's gap. In our tests on crystals other than halides to which it gave 4 to 6 eV, HSE06 missed 14 measured band gaps by 0.4 eV on average, nearly always too narrow, and 28 edges of absorption by as much, either way."]}, "run_times": {"this_property": ["HSE06 single point with band energies (20 atoms, 16 k-points, bands at 6 k-points): 19 s on 16 vCPUs (Intel Xeon).", "r²SCAN single point with independent-particle optics (20 atoms, 60 k-points, 148 bands, k·p interpolation between the k-points): 43 s on 4 vCPUs (AMD EPYC).", "r²SCAN single point with independent-particle optics (20 atoms, 60 k-points, 1 k-point for the optics, 60 empty bands): 16 s on 4 vCPUs (AMD EPYC).", "Together these used 9.0 vCPU-minutes."]}}